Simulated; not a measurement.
{"formula": "Y3Sn4", "space_group": "Cmcm", "property": "electric field gradients and quadrupole couplings", "method": {"name": "r²SCAN", "program": "dft", "known_error": "In our tests on 74 crystals, 83 quadrupole couplings of various elements lay typically 10% from the measured ones, and within 25% four times in five, though small ones can be far off."}, "notes": ["The gradients are for atoms at rest. Vzz is the tensor's principal value of largest size. A site's number counts its element's sites in the structure's order.", "Spin–orbit coupling is left out, which can move the gradients at and beside Sn. In our tests it moved some heavy elements' by next to nothing, and Bi's in Bi₂Se₃ by over half."], "caution": "Some of these results are doubtful; see the notes after them.", "structure": {"cell": {"a": 4.33, "b": 11.439, "c": 15.507}, "sites": [["Y", "4c", 0, 0.0629, 0.25], ["Y", "8f", 0, 0.3369, 0.0973], ["Sn", "4a", 0, 0, 0], ["Sn", "4c", 0, 0.7963, 0.25], ["Sn", "8f", 0, 0.3725, 0.6081]], "relaxed_in": "r²SCAN", "starting_structure": "a calculated one, made by putting other elements into a structure from the Materials Project or the Crystallography Open Database and relaxing it with the learned potential PET-OMat"}, "values": {"sites": {"Y1": {"Vzz_1e21_V_per_m2": -0.69, "asymmetry": 0.27}, "Y2": {"Vzz_1e21_V_per_m2": 2.41, "asymmetry": 0.29}, "Sn1": {"Vzz_1e21_V_per_m2": 29.5, "asymmetry": 0.91, "Vzz_axis": "at 44° to its shortest bond (to Sn)"}, "Sn2": {"Vzz_1e21_V_per_m2": -7.79, "asymmetry": 0.51, "Vzz_axis": "along a"}, "Sn3": {"Vzz_1e21_V_per_m2": 21.2, "asymmetry": 0.78, "Vzz_axis": "towards a neighbouring Sn"}}}, "ground_state": {"method": "r²SCAN", "program": "dft", "energy_above_hull_meV_per_atom": 13, "magnetic_order": "none"}, "notes_on_the_results": {"notes": ["By Löwdin's projections, Sn1's p orbital along the axis of Vzz holds 0.67 electrons, and the two across it 1.01 each on average; Sn2's p orbital along the axis of Vzz holds 1.12 electrons, and the two across it 0.96 each on average; Sn3's p orbital along the axis of Vzz holds 0.80 electrons, and the two across it 1.12 each on average. These counts move charge from anions to cations, so they compare only between sites with like neighbours, and to about 0.03 electron. In our tests such counts followed large changes of a gradient, but not always those of about 10%.", "At Y1 and Y2, a coarser mesh of k-points may change the gradient by up to a quarter, or by 0.04 × 10²¹ V/m² where it is small.", "Where the asymmetry is near 1, Vzz's sign and axis say little."]}, "run_times": {"this_property": ["r²SCAN single point with electric field gradients, 2 runs (14 atoms): 8 s (288 k-points) and 17 s (480 k-points) on 16 vCPUs (AMD EPYC).", "r²SCAN single point (14 atoms, 288 k-points): 10 s on 16 vCPUs (AMD EPYC).", "Together these used 9.3 vCPU-minutes."]}}